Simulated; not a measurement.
{"formula": "K3(CO3)2", "space_group": "Pnnm", "property": "band gap", "method": {"name": "HSE06, without phonons or spin–orbit coupling", "program": "dft", "known_error": "In our tests HSE06 and r²SCAN disagreed on which magnets are half-metals, as on Co₂MnSi and Co₂FeSi, and we have no test of one spin's gap against measurement."}, "notes": ["HSE06 exaggerates a metal's splitting of the spins, and can make a half-metal of one that really has no such gap, or no moments.", "The calculation keeps the crystal's symmetry, so it could miss a gap that needs orbitals or charges to order, or atoms to pair.", "The remaining notes are on the crystal's structure and ground state.", "r²SCAN can give a metal moments that are too large, or that the real one lacks, and can choose the wrong order."], "caution": "The crystal's structure or ground state is in some doubt; see the notes after the results.", "structure": {"cell": {"a": 5.26, "b": 7.079, "c": 10.012}, "sites": [["K", "2a", 0, 0, 0], ["K", "4f", 0, 0.5, 0.187], ["C", "4g", 0.4787, 0.2632, 0], ["O", "4g", 0.2864, 0.6914, 0], ["O", "8h", 0.1392, 0.7379, 0.3894]], "relaxed_in": "r²SCAN", "starting_structure": "a calculated one from the Alexandria database"}, "values": {"band_gap_eV": 0.0, "gap_of_one_spin_eV": 6.64, "sizes_of_the_largest_moments_within_atomic_spheres_μB": {"O": 0.11}}, "ground_state": {"method": "r²SCAN", "program": "dft", "energy_above_hull_meV_per_atom": 47, "band_gap_eV": 0.0, "magnetic_order": "ferromagnetic", "kind_of_order_is_decided_in_this_method": false}, "notes_on_the_results": {"notes": ["It is a half-metal in HSE06: the majority spin has a gap of 6.64 eV, with the Fermi level about 1.5 eV above the gap's lower edge.", "In r²SCAN it is a half-metal too.", "The remaining notes are on the crystal's structure and ground state.", "The magnetic order is undecided, since a rougher run with opposed spins, which are slight within the atomic spheres, ended near or below parallel spins and wasn't followed up.", "The ground state's Fermi level lies about 0.1 eV above a gap of about 0.6 eV, with 2 electrons between them for every 22 atoms, and less than 0.1 eV below a gap of about 4.6 eV, with 2 holes between them for every 22 atoms. The crystal's carriers and moments are those of holes in its anions' p bands. A functional without exact exchange spreads such holes too far, and so can a hybrid on the same symmetric structure. A real crystal would probably trap them, on single anions or in bonds between two, and not be a magnetic metal."]}, "run_times": {"this_property": ["HSE06 single point with band energies (22 atoms, 54 k-points, bands at 7 k-points, spin-polarised): 61 s on 16 vCPUs (AMD EPYC)."]}}